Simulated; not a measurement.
{"formula": "CaV2Ir2", "space_group": "I4/mmm", "property": "magnetic ground state among collinear orders", "method": {"name": "r²SCAN", "program": "dft", "known_error": "On metals of V to Ni other than oxides and halides in our tests, it told rightly whether a magnet has a net moment or is an antiferromagnet in 82 of 96, made strong magnets' net moments 14% too large on average, and gave moments to 13 of 22 that have no magnetic order. Its competing phases and elements may have used any of our builds. Put on one zero, their energies agreed within 0.13 meV per atom in nine of ten, but about one magnetic run in fifty ended in another state."}, "notes": ["The moments are spins alone, and a site's is that within a sphere whose radius is about 0.4 of its atom's shortest bond.", "The values with spin–orbit coupling rest on a further run, with no atom moved and the spins started along c. All the others leave it out.", "Plain r²SCAN's moments in the antiferromagnetic metals that we tested were about right where the measured ones are large, but 1 to 2 μB too high where those are about 2 μB or less. Plain r²SCAN also gives moments, small or large, to many metals that have no magnetic order."], "caution": "Some of these results are doubtful; see the notes after them.", "structure": {"cell": {"a": 4.239, "c": 10.127}, "sites": [["Ca", "2a", 0, 0, 0], ["V", "4d", 0, 0.5, 0.25], ["Ir", "4e", 0, 0, 0.3724]], "relaxed_in": "r²SCAN", "starting_structure": "a calculated one from the Alexandria database"}, "values": {"magnetic_order": "antiferromagnetic", "kind_of_order_is_decided_in_this_method": true, "net_moment_μB_per_formula_unit": 0.0, "site_moments_μB": {"V": [0.97, -0.97]}, "with_spin_orbit": {"sizes_of_spin_moments_μB": {"V": 0.87}}, "without_it_on_the_same_k_points": {"sizes_of_spin_moments_μB": {"V": 0.96}}, "list_of_orders": [{"order": "the ground state's order (spins opposed in all of the V–V pairs at 2.98 Å and all at 5.08 Å)", "energy_meV_per_magnetic_atom": -16.4}, {"order": "spins opposed in all of the V–V pairs at 2.98 Å and none at 5.08 Å (0.7 μB on V)", "energy_meV_per_magnetic_atom": -6.3}, {"order": "no moments", "energy_meV_per_magnetic_atom": 0}]}, "ground_state": {"method": "r²SCAN", "program": "dft", "energy_above_hull_meV_per_atom": 42}, "notes_on_the_results": {"notes": ["By their coarse meshes of k-points, the list's energies can be several meV off.", "Spins are opposed in all of the V–V pairs at 3.00 Å and in none at 4.24 Å. The spins form alternating (101) layers, 2.0 Å apart. Only some starts reach its moments, and DFT often gives such a metal moments that the real one lacks, so this one's may not be real.", "This is the lowest state found from 11 collinear starts. The list's distances and energies, per V, are from rougher runs with fewer k-points, on the structure relaxed from parallel spins. With the two compared states relaxed and with the full k-points, this state lies 22 meV per V below the state without moments."]}}